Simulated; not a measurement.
{"formula": "Cu9Al2Ge", "space_group": "P4/mmm", "property": "Bader charges", "method": {"name": "r²SCAN, with Bader's analysis of the density", "program": "our DFT code", "known_error": "In our tests on over 100 crystals, our DFT code's and VASP's mean charges of an element differed by 0.01 e in the median, and by about 0.3 e at most, in perchlorates, where our DFT code's match a calculation with all the electrons."}, "notes": ["Sites are numbered by element in the order of the structure's list, and are given only where an element's atoms differ by 0.05 e or more.", "A Bader charge is not an oxidation state: in a salt it's usually smaller, and in an alloy it also counts how the atoms share the space.", "Our own script averages the atoms' charges, and gives any maximum of the density on a bond between two like atoms of a non-metal or metalloid to those atoms.", "Electrons between the atoms, as in an electride, count as an atom's unless the density has a maximum there."], "structure": {"cell": {"a": 3.652, "c": 10.936}, "sites": [["Cu", "1a", 0, 0, 0], ["Cu", "2e", 0, 0.5, 0.5], ["Cu", "2g", 0, 0, 0.3327], ["Cu", "4i", 0, 0.5, 0.1674], ["Al", "2h", 0.5, 0.5, 0.3342], ["Ge", "1c", 0.5, 0.5, 0]], "relaxed_in": "r²SCAN", "starting_structure": "a calculated one from the Alexandria database"}, "values": {"mean_charges_e": {"Cu": -0.34, "Al": 1.61, "Ge": -0.13}, "charges_of_unlike_sites_e": {"Cu1": 0.02, "Cu2": -0.54, "Cu3": -0.51, "Cu4": -0.26}, "mean_basin_volumes_Å3": {"Cu": 13.0, "Al": 7.3, "Ge": 14.7}}, "ground_state": {"method": "r²SCAN", "program": "our DFT code", "energy_above_hull_meV_per_atom": 21, "magnetic_order": "none"}, "run_times": {"this_property": ["Our DFT code, r²SCAN single point with Bader charges (12 atoms, 588 k-points): 25 s on 4 vCPUs (AMD EPYC)."]}}